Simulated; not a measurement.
{"formula": "Cs3U2NpS9", "space_group": "P-3m1", "property": "a calculation that gave no result", "of": {"calculation": "the spins' linear response", "settings": {"transition": "Curie", "functional": "r2SCAN"}}, "method": {"name": "the spins' linear response, for the crystal as relaxed in r²SCAN+rVV10", "program": "dft"}, "notes": ["The remaining notes are on the crystal's structure and ground state.", "A partly filled 5f shell has several states in r²SCAN, and a calculation can end in one that is up to 0.1 eV per atom above the lowest, with another gap and another ranking of the magnetic orders.", "The ground state's moments on uranium and neptunium are the spins alone, without the orbital moments that spin–orbit coupling brings. The real moments on uranium and neptunium, and their order, may be quite different, or they may vanish.", "r²SCAN puts the filled 5f levels of uranium and neptunium too high and the empty ones too low, so the real gap may be much wider than r²SCAN's.", "The ground state's two gaps alone don't show whether spin–orbit coupling has inverted the bands.", "With spin–orbit coupling a gap in r²SCAN+rVV10 is usually too narrow, unless the bands are inverted, so it needn't be nearer the real one than the gap without.", "r²SCAN+rVV10 can choose the wrong magnetic order, or give one to a crystal that really has none."], "caution": "The crystal's structure or ground state is in some doubt; see the notes after the results.", "structure": {"cell": {"a": 7.385, "c": 9.049}, "sites": [["Cs", "1a", 0, 0, 0], ["Cs", "2d", "1/3", "2/3", 0.3349], ["U", "2d", "1/3", "2/3", 0.8325], ["Np", "1b", 0, 0, 0.5], ["S", "3e", 0.5, 0, 0], ["S", "6i", 0.1697, 0.8303, 0.6717]], "relaxed_in": "r²SCAN+rVV10", "starting_structure": "a calculated one from the Alexandria database"}, "ground_state": {"method": "r²SCAN+rVV10", "program": "dft", "energy_above_hull_meV_per_atom": 0, "magnetic_order": "ferrimagnetic"}, "notes_on_the_results": {"notes": ["The calculation in r²SCAN gave no ordering temperature. The response couldn't be completed, as happens where a moment dies on the finer mesh or the state is unstable, so there are no values.", "The remaining notes are on the crystal's structure and ground state.", "A distortion to a lower symmetry shifts atoms by up to 0.07 Å, which is averaged out in the structure that is given."]}, "run_times": {"this_calculation": ["r²SCAN single point (30 atoms, 24 k-points, spin-polarised, light settings): 2.0 min on 16 vCPUs (Intel Xeon).", "r²SCAN single point with exchange couplings, stopped by an error (30 atoms, 30 k-points, spin-polarised): 12 min on 32 vCPUs (Intel Xeon).", "Together these used 7.1 vCPU-hours."]}}